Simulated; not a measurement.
{"formula": "Ag2HgGeSe3S", "space_group": "Cm", "property": "surface energy and band edges", "of": {"face": "(0 1 0)", "termination": "AgSe, with HgGeSeS at 1.86 Å beneath it as cut"}, "method": {"name": "r²SCAN+rVV10 on a slab", "program": "dft"}, "notes": ["The cut breaks 8.2 Ag–Se (2.59 to 2.67 Å) and 4.1 Hg–Se (2.67 Å) bonds per nm², for the two new faces together.", "The slab is bare and stoichiometric. A learned potential (PET-OMat) chose its cut and starting positions, from which r²SCAN+rVV10 relaxed it, with its middle held.", "The values leave out spin–orbit coupling.", "The remaining notes are on the crystal's structure and ground state.", "r²SCAN+rVV10 puts Cu's and Ag's filled d levels too high, so such a compound's gap is typically 0.6 to 1.1 eV too narrow, and can close."], "caution": "Some of these results are doubtful; see the notes after them.", "values": {"surface_energy_J_per_m2": null, "ionisation_energy_eV": null, "electron_affinity_eV": null}, "structure": {"cell": {"a": 8.222, "b": 8.218, "c": 7.162, "beta": 124.41}, "sites": [["Ag", "4b", 0, 0.2248, 0], ["Hg", "2a", 0.5645, 0, 0.491], ["Ge", "2a", 1.0341, 0, 0.4804], ["Se", "2a", 0.6822, 0, 0.2178], ["Se", "4b", 0.1244, 0.2282, 0.7251], ["S", "2a", 0.1595, 0, 0.2761]], "relaxed_in": "r²SCAN+rVV10", "starting_structure": "a calculated one from the Open Quantum Materials Database", "slab": {"atoms": 40, "thickness_A": 20.5, "surface_cell": {"a": 7.16, "b": 7.23, "gamma": 110.4}}}, "ground_state": {"method": "r²SCAN+rVV10", "program": "dft", "energy_above_hull_meV_per_atom": 24, "magnetic_order": "none"}, "notes_on_the_results": {"notes": ["More than 3.5 Å below the face, neighbouring atoms move 0.5 Å against each other as the slab relaxes, so it may no longer be a piece of this crystal. So its figures are unreliable, and none is given as a value.", "The remaining notes are on the crystal's structure and ground state.", "The crystal's relaxation moved far from the starting structure."], "on_the_method": {"known_error": "None applies, since it gives no value."}}, "run_times": {"this_property": ["The learned potential PET-OMat, first guess at the structure, which DFT may not use (8 atoms): 6 s on 4 vCPUs (AMD EPYC).", "The learned potential PET-OMat, screening and relaxations of candidate slabs, 4 runs (at most 128 atoms): from 42 s (1 face) to 3.2 min (13 faces) on 16 vCPUs, summing to 6.6 min.", "r²SCAN+rVV10 single point, 15 runs: from 27 s (16 atoms, 84 k-points) to 4.5 min (64 atoms, 40 k-points, cell with vacuum) on 16 vCPUs (AMD EPYC), summing to 23 min.", "r²SCAN+rVV10 single point, 2 runs (8 atoms): 24 s (150 k-points) and 38 s (144 k-points) on 4 vCPUs (AMD EPYC).", "r²SCAN+rVV10 relaxation in a fixed cell, 5 runs (cell with vacuum): from 74 s (24 atoms, 16 k-points, 10 steps) to 4.8 min (64 atoms, 12 k-points, 9 steps) on 16 vCPUs (AMD EPYC), summing to 14 min.", "r²SCAN+rVV10 single point with band energies, 2 runs (cell with vacuum): 1.8 min (40 atoms, 16 k-points, bands at 20 k-points) and 3.8 min (64 atoms, 12 k-points, bands at 17 k-points) on 16 vCPUs (AMD EPYC).", "r²SCAN+rVV10 single point with band energies, 2 runs (8 atoms, bands at 1 k-point): 14 s (75 k-points) and 17 s (100 k-points) on 4 vCPUs (AMD EPYC).", "HSE06 single point with band energies, 2 runs (8 atoms, 75 k-points): 32 s (bands at 2 k-points) and 42 s (bands at 5 k-points) on 16 vCPUs (AMD EPYC).", "HSE06 single point (8 atoms, 75 k-points): 76 s on 16 vCPUs (AMD EPYC).", "HSE06 single point (48 atoms, 6 k-points, cell with vacuum): 32 min on 32 vCPUs (AMD EPYC).", "Together these used 31 vCPU-hours.", "These runs were for 4 cuts of its faces together."]}}